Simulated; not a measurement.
{"formula": "RbHTeOF4", "space_group": "C2/c", "property": "orbital make-up of the electronic states", "method": {"name": "r²SCAN, with Löwdin's projections of the states", "program": "our DFT code", "known_error": "In our tests on 61 crystals, our DFT code and VASP agreed within 0.05 eV on a centre and 1 point on a share nine times in ten, but another choice of orbitals often changes a share by 10 to 60% of itself, and typically moves a centre by 0.1 eV, or by 0.3 for an early metal's d and 0.7 for a metal's p."}, "notes": ["Our DFT code projects the states on free atoms' orbitals, made orthogonal by Löwdin's method, and our own script averages over energy, so counts and shares are approximate.", "A shell's centre is the mean energy of the middle 80% of its filled states, over all its element's atoms, and its marks are the means around their 10% and 90% points. Its count includes its share of the bonds, so a formally empty shell has one too.", "What a shell has below the lowest energy that is counted, as in the 2s bands of N, O and F, is left out, so its count can be short.", "Energies are from the valence-band top, and states are counted down to −12 eV, or −17 for Rb 4p and Te 5s. A shell may have gaps between its marks, so its centre is a mean and needn't be a level. Weight in a distant band can pull a mark far out, and the centre too.", "The shares of the highest filled and the lowest empty state are means over any states that are degenerate with them. Those within 0.3 eV can differ, since a flatter band nearby can outweigh that state.", "The rest of the states lies in shells that aren't named, such as most elements' outer s, or in no orbital, as between the atoms. Most metals' empty p shells aren't projected on, so their neighbours' counts and shares take in part of that weight.", "These states are calculated without spin–orbit coupling, which would split Rb 4p and Te 5p.", "The remaining notes are on the crystal's structure and ground state.", "The gap of a halide in r²SCAN is typically 25 to 35% too narrow, by our tests."], "structure": {"cell": {"a": 15.815, "b": 4.864, "c": 13.723, "beta": 93.59}, "sites": [["Rb", "8f", 0.1499, 0.1062, 0.3694], ["H", "8f", 0.1814, 0.1399, 0.1274], ["Te", "8f", 0.0876, 0.4673, 0.6227], ["O", "8f", 0.1872, 0.3241, 0.1565], ["F", "8f", 0.0287, 0.1812, 0.1468], ["F", "8f", 0.1008, 0.3785, 0.7657], ["F", "8f", 0.1006, 0.3921, 0.9862], ["F", "8f", 0.1786, 0.1822, 0.5896]], "relaxed_in": "r²SCAN", "starting_structure": "a calculated one from the Materials Project"}, "values": {"filled_shells": {"Rb 4p": {"electrons_per_atom": 6.0, "centre_eV": -7.74, "lower_mark_eV": -7.8, "upper_mark_eV": -7.5}, "H 1s": {"electrons_per_atom": 0.3, "centre_eV": -6.03, "lower_mark_eV": -9.7, "upper_mark_eV": -3.8}, "Te 5s": {"electrons_per_atom": 1.5, "centre_eV": -7.55, "lower_mark_eV": -10.1, "upper_mark_eV": -0.2}, "Te 5p": {"electrons_per_atom": 1.6, "centre_eV": -4.29, "lower_mark_eV": -6.0, "upper_mark_eV": -0.3}, "O 2p": {"electrons_per_atom": 5.0, "centre_eV": -2.67, "lower_mark_eV": -6.8, "upper_mark_eV": -0.8}, "F 2p": {"electrons_per_atom": 5.6, "centre_eV": -2.9, "lower_mark_eV": -5.2, "upper_mark_eV": -1.5}}, "shares_within_0.3_eV_of_the_valence_band_top_percent": {"F 2p": 59, "Te 5s": 22, "Te 5p": 15, "O 2p": 2, "the rest": 2}, "shares_within_0.3_eV_of_the_conduction_band_bottom_percent": {"Te 5p": 52, "F 2p": 14, "O 2p": 5, "Te 5s": 2, "H 1s": 1, "the rest": 26}, "shares_of_the_highest_filled_state_percent": {"F 2p": 59, "Te 5s": 22, "Te 5p": 15, "O 2p": 2, "the rest": 2}, "shares_of_the_lowest_empty_state_percent": {"Te 5p": 47, "F 2p": 10, "O 2p": 5, "H 1s": 2, "Te 5s": 1, "the rest": 35}}, "ground_state": {"method": "r²SCAN", "program": "our DFT code", "energy_above_hull_meV_per_atom": 0, "magnetic_order": "none"}, "notes_on_the_results": {"notes": ["The highest energy at which Rb 4p holds most of the states is −7.64 eV, and the next band begins 1.45 eV above that.", "The remaining notes are on the crystal's structure and ground state.", "The crystal's relaxation began in space group Cc with 32 atoms in the primitive cell, and ended within 0.03 Å of the higher symmetry of space group C2/c."]}, "run_times": {"this_property": ["Our DFT code, r²SCAN single point with density of states (32 atoms, 108 k-points, 576-point k-mesh for the density of states): 3.4 min on 16 vCPUs (AMD EPYC)."]}}